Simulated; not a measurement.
{"formula": "CsV2AsO8", "space_group": "P-3", "property": "electric field gradients and quadrupole couplings", "method": {"name": "r²SCAN", "program": "dft", "known_error": "In our tests on 74 crystals, 83 quadrupole couplings of various elements lay typically 10% from the measured ones, and within 25% four times in five, though small ones can be far off."}, "notes": ["The gradients are for atoms at rest. Vzz is the tensor's principal value of largest size. A coupling is the size of eQVzz/h, for the isotope's tabulated quadrupole moment Q (Stone, IAEA, INDC(NDS)-0833, 2021). A site's number counts its element's sites in the structure's order.", "The remaining notes are on the crystal's structure and ground state.", "In a chromate or an alkali metal's vanadate, the gap in r²SCAN can be too wide, as four were by 15 to 23% in our tests."], "structure": {"cell": {"a": 5.145, "c": 8.441}, "sites": [["Cs", "1a", 0, 0, 0], ["V", "2d", "1/3", "2/3", 0.3146], ["As", "1b", 0, 0, 0.5], ["O", "2d", "1/3", "2/3", 0.1232], ["O", "6g", 0.0541, 0.3088, 0.3733]], "relaxed_in": "r²SCAN", "starting_structure": "a calculated one, made by putting other elements into a structure from the Materials Project or the Crystallography Open Database and relaxing it with the learned potential PET-OMat"}, "values": {"sites": {"Cs": {"Vzz_1e21_V_per_m2": 3.68, "asymmetry": 0.0, "isotope": "133Cs", "quadrupole_coupling_size_MHz": 0.306, "highest_NQR_line_MHz": 0.065}, "V": {"Vzz_1e21_V_per_m2": -1.65, "asymmetry": 0.0, "isotope": "51V", "quadrupole_coupling_size_MHz": 2.08, "highest_NQR_line_MHz": 0.445}, "As": {"Vzz_1e21_V_per_m2": 0.194, "asymmetry": 0.0, "Vzz_axis": "along c", "isotope": "75As", "quadrupole_coupling_size_MHz": 1.46, "highest_NQR_line_MHz": 0.728}, "O1": {"Vzz_1e21_V_per_m2": 1.02, "asymmetry": 0.0, "isotope": "17O", "quadrupole_coupling_size_MHz": 0.633, "highest_NQR_line_MHz": 0.19}, "O2": {"Vzz_1e21_V_per_m2": 10.4, "asymmetry": 0.39, "isotope": "17O", "quadrupole_coupling_size_MHz": 6.42, "highest_NQR_line_MHz": 1.87}}}, "ground_state": {"method": "r²SCAN", "program": "dft", "energy_above_hull_meV_per_atom": 14, "magnetic_order": "none"}, "notes_on_the_results": {"notes": ["By Löwdin's projections, As's p orbital along the axis of Vzz holds 0.65 electrons, and the two across it 0.65 each on average. These counts move charge from anions to cations, so they compare only between sites with like neighbours, and to about 0.03 electron. In our tests an imbalance of under 0.2 electron followed the gradient poorly."]}, "run_times": {"this_property": ["r²SCAN single point with electric field gradients (12 atoms, 245 k-points): 15 s on 4 vCPUs (Intel Xeon).", "r²SCAN single point (12 atoms, 245 k-points): 22 s on 4 vCPUs (Intel Xeon).", "Together these used 2.5 vCPU-minutes."]}}